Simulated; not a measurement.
{"formula": "C11H14Ag2I3NS2", "space_group": "P-1", "property": "effective masses", "method": {"name": "r²SCAN+rVV10 without spin–orbit coupling or phonons, as the bare bands' conductivity masses, averaged over each edge's carriers at 300 K", "program": "The DFT code and BoltzTraP2 26.3.1"}, "notes": ["A carrier's mass is the harmonic mean over directions.", "The distance to the next band is the least at one k-point, among the states within 0.1 eV of the edge.", "A density-of-states mass gives the effective density of states at 300 K, and can lie under the conductivity mass where a band isn't parabolic.", "Spin–orbit coupling on its heavy atoms can change the masses markedly.", "Values are capped at 50 mₑ. A heavier mass is only rough, and the interpolation's noise can make it far too light.", "Coordinates of k are in the reciprocal axes of the conventional cell.", "The remaining notes are on the crystal's structure and ground state.", "r²SCAN+rVV10 puts Cu's and Ag's filled d levels too high, so such a compound's gap is typically 0.6 to 1.1 eV too narrow, and can close.", "With spin–orbit coupling a gap in r²SCAN+rVV10 is usually too narrow, so it needn't be nearer the real one than the gap without."], "caution": "Some of these results are doubtful; see the notes after them.", "values": {"electron_mass_mₑ": 9.3, "electron_masses_by_direction_mₑ": {"at 5° from b": 3.6, "at 11° from [10−1]": 27, "at 20° from [101]": "over 50"}, "electron_density_of_states_mass_mₑ": 7.9, "effective_density_of_conduction_states_at_300_K_per_cm3": 5.6e+20, "conduction_bottom_at": "zone-boundary point k = (0.5, −0.5, 0)", "distance_to_the_next_conduction_band_eV": 0.01, "hole_mass_mₑ": 3.9, "hole_masses_by_direction_mₑ": {"along a": 1.3, "at 3° from b": "over 50", "at 3° from the normal to the ab plane": "over 50"}, "hole_density_of_states_mass_mₑ": 6.2, "effective_density_of_valence_states_at_300_K_per_cm3": 3.8e+20, "valence_top_at": "zone-boundary point k = (0, 0.5, 0)", "distance_to_the_next_valence_band_eV": 0.04}, "structure": {"cell": {"a": 8.026, "b": 9.475, "c": 12.316, "alpha": 104.21, "beta": 99.93, "gamma": 91.82}, "sites": [["Ag", "2i", 0.0912, 0.4582, 0.0978], ["Ag", "2i", 0.2743, 0.5251, 0.918], ["C", "2i", 0.143, 0.1765, 0.477], ["C", "2i", 0.1564, 0.0562, 0.3876], ["C", "2i", 0.2095, 0.1793, 0.5894], ["C", "2i", 0.2381, 0.9357, 0.4075], ["C", "2i", 0.2534, 0.5877, 0.4557], ["C", "2i", 0.267, 0.0324, 0.0836], ["C", "2i", 0.2906, 0.0583, 0.6098], ["C", "2i", 0.3059, 0.9386, 0.52], ["C", "2i", 0.4091, 0.1525, 0.1136], ["C", "2i", 0.413, 0.6896, 0.4813], ["C", "2i", 0.4438, 0.8624, 0.6719], ["N", "2i", 0.3933, 0.8305, 0.5584], ["H", "2i", 0.0789, 0.2688, 0.4576], ["H", "2i", 0.101, 0.0566, 0.301], ["H", "2i", 0.1447, 0.6354, 0.416], ["H", "2i", 0.1489, 0.077, 0.1032], ["H", "2i", 0.1982, 0.2716, 0.6591], ["H", "2i", 0.246, 0.8424, 0.3375], ["H", "2i", 0.2252, 0.5638, 0.5333], ["H", "2i", 0.2449, 0.9815, -0.008], ["H", "2i", 0.269, 0.4859, 0.395], ["H", "2i", 0.2951, 0.9465, 0.1275], ["H", "2i", 0.3764, 0.2377, 0.0694], ["H", "2i", 0.4431, 0.7119, 0.4038], ["H", "2i", 0.4762, 0.3554, 0.4788], ["H", "2i", 0.4691, 0.8843, 0.906], ["S", "2i", 0.3851, 0.0289, 0.7397], ["S", "2i", 0.4491, 0.2558, 0.2625], ["I", "2i", 0.0661, 0.2502, 0.8775], ["I", "2i", 0.0922, 0.6867, 0.781], ["I", "2i", 0.4262, 0.5934, 0.1589]], "relaxed_in": "r²SCAN+rVV10", "starting_structure": "a measured one from the Crystallography Open Database"}, "ground_state": {"method": "r²SCAN+rVV10", "program": "dft", "energy_above_hull_meV_per_atom": 116, "magnetic_order": "none"}, "notes_on_the_results": {"notes": ["Electrons, whose edge lies at the zone-boundary point k = (0.5, −0.5, 0): 3.65 mₑ at 5° from b, 27.2 at 11° from [10−1] and 85 at 20° from [101], with a harmonic mean of 9.29. Their density-of-states mass, with all bands and valleys, is 7.94 mₑ. At the edge's own wavevector, the next band lies 0.08 eV higher. Among the states within 0.1 eV of the edge, that vertical distance falls to about 0.01 eV.", "Holes, whose edge lies at the zone-boundary point k = (0, 0.5, 0): 1.34 mₑ along a, 120 at 3° from b and 160 at 3° from the normal to the ab plane, with a harmonic mean of 3.93. Their density-of-states mass, with all bands and valleys, is 6.17 mₑ. At the edge's own wavevector, the next band lies 0.11 eV lower. Among the states within 0.1 eV of the edge, that vertical distance falls to about 0.04 eV.", "With spin–orbit coupling the valence top is at Γ, so the holes' masses may differ from these.", "The remaining notes are on the crystal's structure and ground state.", "The ground state's band edges weren't searched for again with spin–orbit coupling, so its gap with that may be too wide."], "on_the_method": {"known_error": "We have no test on bands as narrow as its electrons' and holes', whose masses depend strongly on the functional, and whose real carriers often hop as small polarons."}}, "run_times": {"this_property": ["r²SCAN+rVV10 single point with band energies, 6 runs (66 atoms, 12 k-points): from 17 s (bands at 1 k-point) to 2.1 min (bands at 320 k-points) on 16 vCPUs (AMD EPYC), summing to 7.4 min.", "BoltzTraP2, band interpolation and Boltzmann transport (66 atoms, 8 bands, 403 irreducible k-points): 6 s on 4 vCPUs (AMD EPYC).", "Together these used 2.0 vCPU-hours."]}}